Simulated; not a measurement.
{"material": "amorphous B₃₇Si₃₂Ca₃₁ oxide", "nominal_atomic_percent": {"B": 14.77, "Ca": 12.38, "O": 60.08, "Si": 12.77}, "how_its_cells_were_made": "The learned potential PET-MAD-S 1.6 cooled 6 melts of about 102 atoms (starting temperature 3300 to 4200 K) at 90 to 120 K/ps, with its pressure corrected to DFT's, to 45% of their starting temperature, and then to 300 K in a few ps. VASP, in r²SCAN+rVV10 without spin, then relaxed each glass's atoms and volume at 0 K. Springs kept the hot anions from pairing. So fast a quench leaves more disorder than a real glass has, and the composition may really crystallise or unmix.", "caution": "Some of these results are doubtful; see the notes after them.", "cell": "Number 3 of 6. One cell's values scatter about the glass's.", "atoms_in_the_cell": {"B": 14, "Ca": 12, "O": 59, "Si": 13}, "structure": {"method": "A learned potential's quench, last relaxed in r²SCAN+rVV10 by our DFT code.", "cubic_cell_side_angstrom": 10.871, "positions_angstrom": {"B": [[5.96, 9.79, 4.56], [8.51, 10.59, 8.7], [1.09, 4.81, 5.88], [6.42, 1.02, 8.79], [10.38, 0.64, 6.07], [3.31, 4.62, 5.08], [4.25, 10.65, 8.52], [6.96, 10.59, 6.83], [7.17, 5.79, 5.08], [7.49, 4.2, 6.74], [3.55, 3.96, 2.6], [6.59, 6.14, 9.86], [6.76, 10.15, 2.25], [5.75, 3.24, 8.42]], "Ca": [[8.35, 1.76, 0.56], [2.54, 9.84, 5.89], [0.63, 1.23, 9.74], [9.36, 9.34, 0.46], [2.0, 6.47, 3.37], [9.85, 3.41, 4.37], [4.01, 6.59, 0.31], [7.19, 7.8, 7.1], [4.56, 5.57, 7.36], [4.73, 1.09, 0.69], [10.66, 8.64, 7.93], [2.58, 2.18, 6.53]], "O": [[5.88, 5.08, 10.49], [2.19, 4.3, 2.14], [8.82, 4.63, 0.22], [7.59, 4.46, 5.37], [10.72, 10.59, 3.3], [10.52, 5.6, 3.64], [9.56, 1.5, 5.7], [9.03, 6.89, 1.86], [6.16, 6.35, 5.74], [9.68, 2.56, 9.72], [3.63, 7.95, 2.2], [6.32, 6.5, 8.64], [8.07, 10.01, 7.45], [2.67, 0.9, 4.7], [10.43, 5.16, 9.06], [4.4, 3.46, 8.66], [5.18, 0.46, 9.32], [2.4, 8.51, 10.46], [2.98, 1.88, 10.54], [10.72, 7.92, 10.18], [7.59, 0.39, 9.42], [7.71, 10.53, 1.43], [0.34, 10.66, 6.54], [3.74, 2.51, 2.75], [3.45, 0.32, 7.61], [1.96, 8.54, 7.72], [7.03, 5.17, 1.92], [3.68, 4.8, 3.79], [2.27, 5.54, 5.54], [9.73, 10.32, 9.15], [3.89, 3.86, 5.98], [6.31, 2.7, 1.02], [1.64, 8.67, 4.15], [1.78, 2.88, 8.51], [6.91, 10.13, 3.65], [9.58, 2.1, 2.57], [2.8, 4.52, 10.38], [6.41, 0.82, 7.31], [4.67, 9.44, 4.24], [4.48, 4.56, 1.64], [10.51, 0.44, 0.76], [4.27, 9.28, 8.79], [0.6, 8.6, 1.7], [5.5, 9.79, 1.75], [7.47, 6.84, 10.7], [0.37, 3.91, 0.35], [3.57, 6.77, 8.97], [6.35, 9.77, 5.89], [1.32, 1.66, 2.48], [8.01, 6.55, 4.28], [3.3, 10.78, 2.36], [1.56, 6.35, 0.81], [8.63, 4.37, 7.46], [0.13, 5.52, 6.55], [0.97, 3.55, 5.49], [6.28, 3.92, 7.32], [6.52, 2.41, 9.12], [9.94, 8.22, 3.84], [9.17, 6.99, 7.52]], "Si": [[9.79, 5.53, 7.62], [9.42, 6.73, 3.48], [2.72, 1.28, 3.17], [4.14, 9.38, 2.64], [1.07, 7.86, 0.3], [2.99, 3.11, 9.52], [1.69, 4.7, 0.68], [0.36, 9.07, 3.3], [5.95, 4.24, 1.09], [3.0, 8.25, 8.89], [10.02, 4.04, 10.15], [8.15, 5.88, 0.98], [10.71, 1.01, 2.27]]}}, "density": {"method": "The volume that VASP's r²SCAN+rVV10 gave after the learned potential's quench.", "known_error": "It was 4% from the measured density (root mean square) in 45 oxide glasses and dense films.", "g_per_cm3": 2.51}, "thermal_conductivity": {"method": "Calculated by the harmonic theory of Allen and Feldman, in r²SCAN+rVV10 without spin, by our plane-wave PAW DFT code. That relaxed the cell's atoms again at its volume, to 0.003 eV/Å, and found its force constants by perturbation theory, at 500 eV and Γ. They were interpolated to 4×4×4 wavevectors, with the long-ranged forces of the Born charges. A mode's diffusivity sums its couplings to the others by the heat flux, and we gave that sum's delta function a Gaussian's standard deviation of 1.5 meV, which is four spacings of the lower half of the modes. The modes have Bose–Einstein statistics, and the structure is frozen at every temperature. Anharmonicity, the long free paths of sound waves, any electrons' heat and a film's interfaces are left out.", "known_error": "It usually reads low, and it failed its check on films. For about 55 bulk oxide glasses at room temperature, it gave a median 0.8 of the measured value, and 0.65 to 1.1 for eight in ten. About a quarter of those were measured as diffusivities, which we multiplied by our own heat capacities. For 19 oxide and nitride films the median was 0.8 too, but that range was 0.5 to 1.6, and it predicted the changes between one laboratory's films no better than assuming none. In–Zn and In–Ga–Zn oxides read 0.45 to 0.75, and no oxide of Hf or Zr could be checked. Other temperatures are nearly unchecked, and the cold values can be much lower still, as Si₃N₄'s was at 100 K.", "at_300_k_w_per_m_k": 0.707, "along_x_y_and_z_at_300_k_w_per_m_k": [0.704, 0.662, 0.756], "by_temperature_w_per_m_k": {"100 K": 0.396, "150 K": 0.523, "200 K": 0.606, "250 K": 0.664, "300 K": 0.707, "400 K": 0.768, "500 K": 0.807, "600 K": 0.833}}, "dielectric_response": {"method": "Perturbation theory in r²SCAN+rVV10 by our DFT code, on a shifted 2×2×2 mesh, with the ions' part from the harmonic modes at Γ. One soft mode can dominate that part in a cell.", "known_error": "These weren't themselves checked against measurements. In 356 oxide cells both constants were a median 2% above those of a method in VASP, whose static constant erred by about 25% against measured oxides. That one was 1.6 to 1.8 times too high for five of nine films with much La or Zr, and only 0.4 to 0.6 of the four highest measured constants, those of Nb₂O₅, SrTa₂O₆, LaLuO₃ and a bismuth borate.", "electronic_dielectric_constant": 2.49, "static_dielectric_constant": 6.16, "mean_born_charges_e": {"B": 2.17, "Ca": 2.35, "O": -1.68, "Si": 3.11}}, "notes_on_the_results": {"caution": ["In this cell, as last relaxed in r²SCAN+rVV10 by our DFT code, boron has only two neighbours within 2 Å at 1 of 14 sites. The learned potential's fast quench often leaves such atoms, which a real glass needn't have. In r²SCAN+rVV10, cells with them typically have a harmonic mode at 1,800 to 2,100 cm⁻¹, which cells without them lack."]}, "run_times": ["r²SCAN+rVV10 relaxation, perturbation theory with a field and Allen–Feldman sums in our DFT code (98 atoms): 411 s on 16 vCPUs (AMD EPYC)."]}